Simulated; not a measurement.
{"step": "Ru(CO)2* → Ru(CO)* + CO*", "face": "CsCl-type RuSi(110)", "about": "Part of a network of reactions for the thermal atomic layer deposition of RuSi on itself. The slab was cut from the crystal at rev-vdW-DF2's lattice (a = 2.931 Å), and is 6.3 Å thick, with its lowest 50% of atoms held and Ru and Si outermost. In rev-vdW-DF2 it had the lowest surface energy of 8 endings of 5 low-index faces that aren't polar, each in its smallest cell, at chemical potentials midway between those of the film's equilibria with its two neighbouring solids. In rev-vdW-DF2's tests of this slab with Cl, CO and an adatom, a finer k-mesh than the energies' moved an energy of adsorption by up to 0.03 eV (1.5%), a wider cell (where the site was the same) by 0.02 eV (1.1%), and more held layers by 0.04 eV (2.2%), where the percentages are of those energies' mean size. The film is taken to be this form of the crystal, though it may grow in another, or be amorphous.", "method": "Plane-wave PAW DFT in our DFT code. rev-vdW-DF2 made the structures and vibrations, from starts that learned potentials proposed, and r²SCAN+rVV10, optB88-vdW and RPBE are single points on those structures. optB88-vdW is close kin to rev-vdW-DF2, so their agreement shows little, and RPBE has no dispersion, so it binds large fragments too weakly. A star marks what is adsorbed. Each fragment is alone in its cell on a clean face, where a film that grows is crowded and rough. Energies are electronic, with no zero-point energy unless they say so. The slab is Ru32Si32, with its lowest 32 atoms held, in a cell of 0.97 nm² by 22.5 Å, with a dipole correction. Its k-mesh is 2×2 shifted for structures and 3×3 for energies, which are extrapolated from a Gaussian smearing of 0.2 eV. Each energy had a search for lower electronic states. rev-vdW-DF2's also tested for a magnet, and the other methods have spin only where it found one. Wavenumbers are with the slab held still, so by the reduced mass the stretch of a bond to one of its atoms is too low, by up to about half where that atom is much the lighter. Reactants and products are each at their lowest found, and apart, from runs that aren't among those timed here. Atoms count as bonded within 1.22 times the sum of their covalent radii plus 0.1 Å, and hollows of different stacking aren't told apart.", "search": "The learned potential PET-MAD began 18 scans and 40 guesses with the bonds half made, and refined the lowest, which it also tried at 24 other places. Another learned potential climbed from 32 copies of the lowest tops. DFT tried 3 of the lowest paths, and a lower one may exist. Moves between sites and conformers are taken to be faster than the step. One calculator jumped between all these structures, which is the likely cause of any warning on its trajectory's energy.", "known_errors": ["Against 15 barriers of small molecules on Ru, Rh, Ir and NiAl, derived from measurements (three are those of functionals that match molecular beams, one of them RPBE), the mean absolute error was 0.41 eV (46% of the mean size) in rev-vdW-DF2, 0.50 (55%) in r²SCAN+rVV10, 0.35 (39%) in optB88-vdW and 0.16 (18%) in RPBE. On average rev-vdW-DF2 put the 7 from the gas 0.56 eV (77%) too low, the 5 splittings on the surface 0.29 eV (31%) too low and the 3 recombinations 0.28 eV (22%) too high. In rev-vdW-DF2, 29 differences between them of over 0.2 eV (0.87 on average) were 58% off, and 86% had the right sign. So rev-vdW-DF2 missed our pass mark (0.2 eV and 25%, with differences under 50% off and 85% right in sign). RPBE met it. Trends between faces are barely tested. No measured case had a halogen, a precursor or a large ligand, or was on Mo or a silicide.", "In all 26 whole reactions that were checked against tabulated enthalpies (of metal halides, carbonyls and RuO₄), all four methods put the way from the gaseous precursor to the film too far uphill, by a mean 1.6 to 1.9 eV a molecule (47% to 57% of the mean size). Their spread doesn't show this error, and how it's shared among the steps is unknown.", "A random 162 steps were searched again on PET-MAD alone, about three times as hard and from another seed. In rev-vdW-DF2 its top was over 0.1 eV lower (about 14% of a typical barrier) in 24, and that much higher in 11. Only 10 of the lower ones were converged saddles that lead to the products, and those were at most 0.5 eV lower.", "As a test of the program alone, VASP made r²SCAN+rVV10 single points on the same structures for 1099 steps of smaller fragments without spin. Its barriers differed from our DFT code's by a mean 0.004 eV (0.6% of their mean size), and by at most 0.03."], "outcome": "The top is a saddle that was converged on DFT's forces, with a negative curvature along its mode. DFT relaxations from its two sides gave the structures before and after it. Those could stop at 0.05 eV/Å, so either may be a shelf and no true minimum.", "top_above_the_reactants_eV": {"rev-vdW-DF2": 0.69, "r²SCAN+rVV10": 0.71, "optB88-vdW": 0.7, "RPBE": 0.77, "range": "0.08 eV, 11% of their mean size (0.02 eV without RPBE)"}, "reaction_energy_eV": {"rev-vdW-DF2": 0.44, "r²SCAN+rVV10": 0.44, "optB88-vdW": 0.41, "RPBE": 0.29, "range": "0.15 eV, 38% of their mean size (0.03 eV without RPBE)", "signs": "agree"}, "rates": {"about": "By transition-state theory, at kT/h over the highest in free energy of the top and the two sides, with no tunnelling, diffusion or count of equivalent paths. Where two fragments meet, a constant is per site, and is to be multiplied by both coverages. The adsorbate's atoms vibrate harmonically on a rigid slab, with imaginary modes and those under 50 cm⁻¹ raised to that, which understates the entropy of what is loosely bound.", "°C": [200, 300, 400], "forward": {"rev-vdW-DF2_zero_point_change_to_the_top_eV": -0.04, "rev-vdW-DF2_prefactor_over_the_top_at_300_°C_per_s": "4.4e+12", "log10_rate_constant_per_s": {"rev-vdW-DF2": [5.6, 6.9, 7.8], "r²SCAN+rVV10": [5.4, 6.7, 7.6], "optB88-vdW": [5.5, 6.8, 7.7], "RPBE": [4.8, 6.2, 7.2], "range": [0.8, 0.7, 0.6], "range_without_RPBE": [0.2, 0.2, 0.2]}}, "backward": {"rev-vdW-DF2_zero_point_change_to_the_top_eV": -0.04, "rev-vdW-DF2_prefactor_over_the_top_at_300_°C_per_s": "1.7e+12", "log10_rate_constant_per_s": {"rev-vdW-DF2": [9.9, 10.3, 10.6], "r²SCAN+rVV10": [9.7, 10.2, 10.5], "optB88-vdW": [9.5, 10.0, 10.3], "RPBE": [7.5, 8.3, 8.9], "range": [2.4, 2.0, 1.7], "range_without_RPBE": [0.4, 0.3, 0.3]}}}, "in_rev-vdW-DF2": {"apart": {"Ru(CO)2*": "Ru to 2 Ru and 2 Si; C to 1 Ru", "Ru(CO)*": "Ru to 2 Ru and 2 Si", "CO*": "C to 1 Ru"}, "along_the_path": {"before": {"eV_against_the_top_on_the_structures_mesh": -0.71, "parting_Ru1–C2_Å": 2.17, "bonded": "Ru to 2 Ru and 2 Si; C to 1 Ru"}, "top": {"eV_against_the_top_on_the_structures_mesh": 0.0, "parting_Ru1–C2_Å": 2.29, "bonded": "Ru to 2 Ru and 2 Si; C to 1 Ru"}, "after": {"eV_against_the_top_on_the_structures_mesh": -0.25, "parting_Ru1–C2_Å": 3.6, "bonded": "Ru to 2 Ru and 2 Si; C to 1 Ru"}}, "at_the_top": {"bonds_to_the_slab_Å": {"Ru1–Si(s)": [2.25, 2.35], "Ru1–Ru(s)": [2.77, 2.89], "C2–Ru(s)": [1.97]}, "own_bonds_Å": {"Ru1–C2": 2.29, "Ru1–O3": 2.39, "C2–O3": 1.2, "Ru1–C4": 1.9, "C4–O5": 1.16}, "bader_charge_e": -0.91, "bader_charges_e": {"Ru1": -0.24, "C2": 0.67, "O3": -1.08, "C4": 0.85, "O5": -1.11}, "work_function_eV": {"clean": 5.14, "with_it": 5.45}, "d_band_centre_of_the_bonded_atoms_when_clean_eV": -1.33, "largest_move_of_a_slab_atom_Å": 0.28, "wavenumbers_cm-1": "100i 45 66 101 136 150 190 227 320 340 393 410 464 1704 1942", "structure_Å": "Ru1 0.00 0.00 1.64; C2 -2.25 -0.40 1.67; O3 -2.07 -0.18 2.83; C4 1.22 -0.98 2.71; O5 1.94 -1.58 3.39; Si(s) -0.51 -1.29 -0.13; Si(s) 1.09 1.40 0.10; Ru(s) -1.55 1.46 -0.12; Ru(s) 2.01 -1.10 -0.13; Ru(s) -3.11 -0.97 -0.01"}}, "run_times": ["a search for a fragment's poses with the learned potential PET-MAD (69 atoms): 656 s on 16 vCPUs (AMD EPYC).", "a search for a step's saddles with the learned potential PET-MAD (69 atoms): 765 s on 16 vCPUs (AMD EPYC).", "rev-vdW-DF2 search for a saddle and its ends in our DFT code, with the learned potential PET-MAD choosing the steps, 2 runs (69 atoms): 426 to 1,185 s each on 16 vCPUs (AMD EPYC).", "rev-vdW-DF2 relaxation of a slab in our DFT code (64 atoms): 22 s on 16 vCPUs (AMD EPYC).", "rev-vdW-DF2 single point on a slab in our DFT code, with a search for lower electronic states, 3 runs (64 to 69 atoms): 13 to 223 s each on 16 vCPUs (AMD EPYC).", "r²SCAN+rVV10 single point on a slab in our DFT code, with a search for lower electronic states, 2 runs (64 to 69 atoms): 57 to 129 s each on 16 vCPUs (AMD EPYC).", "optB88-vdW single point on a slab in our DFT code, with a search for lower electronic states, 2 runs (64 to 69 atoms): 25 to 43 s each on 16 vCPUs (AMD EPYC).", "RPBE single point on a slab in our DFT code, with a search for lower electronic states, 2 runs (64 to 69 atoms): 15 to 32 s each on 16 vCPUs (AMD EPYC).", "searches for saddles and their ends with a learned potential, and not DFT (69 atoms): 53 s on one shared H100.", "rev-vdW-DF2 force constants of an adsorbate by finite differences in our DFT code (69 atoms): 363 s on 16 vCPUs (AMD EPYC)."]}